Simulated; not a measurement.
{"material": "amorphous SiO₂/largely crystalline HfO₂ with an oxide layer of Tl", "family": "dipole layers between amorphous silica and largely crystalline hafnia", "design": {"dopant": "Tl", "codopant": null, "share": 50}, "added_cations_1e14_per_cm2": {"Tl": 7.26}, "method": "Learned potentials made this structure. NEP89 quenched the two films, and PET-MAD relaxed them, and then, with every mass set to 25 u, melted the middle of the stack at 5000 K, held it at 3200 K for 4.5 ps, cooled it to 1400 K in 9 ps and then to 100 K, and relaxed it. r²SCAN at 500 eV (PAW, Γ point, dipole correction) then relaxed it for up to 12 steps, towards 0.12 eV/Å. Atoms tagged 0 stayed where the potentials put them, and those tagged 2 moved as one body. The undoped stacks' and crystalline oxides' values were calculated beforehand in the DFT code, with the same PAW files. A threshold shift is the vacuum step of a blank, which is the same stack with a layer of HfO₂, less this stack's.", "check_against_measurements": "This method missed its check: for six elements, differences between mean shifts were 0.32 V off, where 0.25 was allowed and predicting no change gives 0.44. That supports a large change's direction, and not its size. The other quantities are unchecked. No measured shift was compared for Tl.", "limits": "There is no silicon channel, gate metal or fixed charge, and the layer was put at the interface by hand. The potentials have no explicit long-range electrostatics. PET-MAD's energies favour large dipoles more than r²SCAN's do, so it probably exaggerates differences between layers. The slab's free faces can set its gap. The melt's height is fixed by an assumed volume for each oxide, which the added thickness mostly repeats.", "note": "This is one small glass. Its step scatters from glass to glass by 0.6 to 1.2 V, depending on the layer, so only the mean of many is a prediction. A state's shares are as the DFT code divides it among the atoms, and another division would give other shares.", "zero_of_the_shifts": "The blank only adds HfO₂ to HfO₂, which should shift nothing, yet its vacuum step lies 0.26 ± 0.05 V from that of the stack with no layer, for an unknown cause. So the zero of these shifts is unsure by about that much, and those from the blank were mostly more negative than the measured ones.", "threshold_shift_of_all_cells_V": {"mean": -1.111, "standard_error": 0.082, "cells": 122, "mean_from_the_stack_with_no_layer": -0.859}, "r2SCAN": {"vacuum_step_hafnia_less_silica_eV": 1.869, "slab_gap_eV": 1.52, "highest_filled_state_shares": {"Si": 0.0, "O": 0.61, "Hf": 0.04, "Tl": 0.35}, "lowest_empty_state_shares": {"Si": 0.01, "O": 0.25, "Hf": 0.03, "Tl": 0.71}, "threshold_shift_V": -3.395, "largest_force_left_eV_per_angstrom": 0.435, "dopants": {"Tl": {"effective_coordination_number": 3.45, "oxygen_bond_angstrom": 2.599, "share_of_its_oxygens_on_Si": 0.42, "share_of_its_oxygens_on_Hf": 0.62}}, "Si_O_Si_bridges": 48, "oxygens_on_one_Si": 1, "O_O_bonds": 0}, "structure_from_the_learned_potentials": {"cell_angstrom": [10.5, 10.5, 29.0], "elements": "Si Si O O Si O Si O Si Si O O O O O O Si O O Si O O Si O O O O O Si O O O O Si O O Si Si O O Si O Si Si O O Si Si O O O O O O Si O O O O O O O Si O O Si O Si Si O O Si O O O Hf Hf O Hf Hf O Hf Hf O O O O O O Hf O O O O O O O O O Hf Hf O O O Hf Hf O O O Hf O O O O Hf O Hf O O Hf Hf O Hf Hf Hf Hf O O O O O Hf O Hf O O O O O Hf O O O Hf O Tl O O O Tl Tl Tl Tl Tl Tl Tl", "tags": "101011110001111000100001101100000001100111100011101010011100011000010001112212221112122122111221222121121112122221211122121121211122221121211122111111111111", "positions_angstrom": [[0.85, 3.953, 11.781], [3.743, 7.962, 6.097], [9.641, 7.785, 12.586], [6.683, 7.696, 7.992], [9.338, 6.348, 11.82], [1.263, 7.861, 9.45], [6.227, 9.624, 11.882], [2.726, 5.646, 9.208], [7.82, 4.75, 7.15], [2.595, 2.684, 7.427], [5.491, 1.182, 6.264], [2.563, 0.677, 12.49], [4.92, 5.449, 12.417], [7.837, 5.808, 12.057], [6.171, 9.962, 10.294], [7.615, 5.301, 8.669], [2.109, 6.927, 8.407], [10.08, 1.79, 8.263], [6.18, 6.542, 10.453], [6.416, 6.373, 8.877], [4.412, 10.348, 8.226], [3.906, 3.559, 7.746], [4.159, 0.345, 6.689], [6.559, 6.855, 13.838], [5.562, 8.176, 12.118], [9.396, 4.462, 6.987], [4.297, 2.768, 12.551], [4.219, 1.166, 10.466], [6.806, 7.455, 6.38], [1.114, 6.364, 7.275], [6.284, 1.548, 8.76], [2.072, 2.208, 8.863], [2.573, 7.153, 5.245], [4.028, 4.717, 8.867], [5.128, 5.672, 8.214], [0.313, 3.522, 10.283], [10.118, 8.015, 9.487], [6.64, 1.864, 7.195], [7.368, 5.939, 6.125], [2.404, 4.478, 11.897], [0.978, 1.005, 12.16], [10.398, 5.175, 12.274], [9.363, 9.312, 12.038], [9.496, 8.738, 6.452], [3.752, 9.564, 5.797], [1.523, 3.654, 6.753], [4.073, 1.217, 12.072], [0.604, 2.121, 9.459], [4.484, 4.037, 10.269], [0.493, 5.216, 5.057], [9.316, 6.693, 15.337], [6.892, 3.44, 6.918], [0.702, 2.555, 12.655], [9.544, 8.254, 8.014], [1.056, 6.641, 5.683], [9.579, 6.667, 10.232], [9.652, 9.252, 10.442], [0.683, 0.961, 10.576], [3.296, 7.754, 7.662], [2.926, 1.389, 6.536], [8.011, 1.134, 6.797], [10.446, 10.357, 12.74], [4.034, 4.22, 11.82], [10.473, 7.84, 5.5], [5.292, 7.533, 5.765], [9.605, 1.288, 6.769], [10.063, 10.273, 6.387], [5.261, 0.479, 9.429], [0.107, 3.94, 6.049], [7.954, 8.522, 5.91], [10.096, 2.412, 5.661], [6.25, 6.564, 12.224], [5.657, 2.224, 20.251], [2.903, 0.488, 18.21], [1.898, 4.002, 22.126], [8.618, 0.501, 23.508], [9.568, 0.502, 19.797], [4.617, 7.507, 21.932], [3.371, 0.503, 23.517], [6.032, 2.253, 22.407], [5.59, 4.059, 18.232], [7.461, 7.215, 15.566], [1.762, 2.25, 18.669], [9.869, 4.005, 21.921], [2.902, 4.014, 18.216], [9.868, 0.504, 21.925], [4.667, 2.256, 23.884], [5.726, 5.732, 20.244], [4.617, 0.507, 21.929], [0.785, 5.753, 22.407], [0.504, 9.246, 20.247], [8.241, 4.076, 18.148], [8.557, 2.238, 20.026], [9.866, 7.504, 21.922], [1.898, 7.505, 22.127], [5.752, 9.271, 20.222], [9.916, 2.256, 23.882], [7.476, 9.254, 23.931], [7.475, 5.749, 23.936], [6.989, 9.179, 18.474], [6.032, 9.253, 22.409], [0.539, 2.25, 20.242], [6.743, 5.672, 16.476], [2.225, 2.254, 23.943], [9.563, 7.483, 19.756], [1.778, 9.255, 18.705], [2.916, 7.503, 18.238], [2.226, 9.254, 23.942], [5.682, 7.501, 18.325], [3.37, 7.503, 23.519], [7.147, 0.503, 22.116], [4.617, 4.011, 21.932], [1.897, 0.503, 22.129], [8.23, 0.433, 18.097], [0.784, 2.253, 22.411], [5.607, 0.33, 18.145], [9.572, 3.991, 19.793], [7.016, 9.05, 16.289], [9.916, 9.25, 23.882], [8.621, 7.5, 23.508], [6.97, 5.743, 18.566], [7.474, 2.251, 23.93], [4.389, 0.494, 19.797], [4.369, 7.504, 19.825], [0.784, 9.252, 22.41], [1.774, 5.754, 18.701], [7.148, 4.003, 22.117], [8.479, 5.749, 20.017], [7.804, 9.713, 12.353], [3.21, 5.747, 20.08], [7.144, 7.501, 22.124], [3.37, 4.003, 23.518], [9.916, 5.751, 23.879], [8.62, 4.001, 23.506], [8.198, 7.436, 18.122], [3.194, 2.239, 20.042], [4.667, 5.754, 23.893], [8.477, 9.231, 19.932], [2.224, 5.754, 23.938], [4.35, 3.98, 19.828], [0.45, 4.017, 18.252], [0.506, 5.774, 20.241], [4.669, 9.256, 23.888], [6.03, 5.751, 22.415], [0.438, 0.495, 18.251], [2.924, 7.751, 12.148], [0.46, 7.513, 18.228], [3.218, 9.258, 20.082], [5.251, 0.229, 12.655], [6.969, 2.244, 18.46], [4.607, 4.642, 16.018], [9.329, 0.038, 16.1], [0.773, 7.717, 15.557], [7.567, 3.527, 10.63], [9.305, 4.166, 15.969], [4.683, 10.053, 16.021]]}, "structure_after_r2SCAN": {"cell_angstrom": [10.5, 10.5, 29.0], "elements": "Si Si O O Si O Si O Si Si O O O O O O Si O O Si O O Si O O O O O Si O O O O Si O O Si Si O O Si O Si Si O O Si Si O O O O O O Si O O O O O O O Si O O Si O Si Si O O Si O O O Hf Hf O Hf Hf O Hf Hf O O O O O O Hf O O O O O O O O O Hf Hf O O O Hf Hf O O O Hf O O O O Hf O Hf O O Hf Hf O Hf Hf Hf Hf O O O O O Hf O Hf O O O O O Hf O O O Hf O Tl O O O Tl Tl Tl Tl Tl Tl Tl", "tags": "101011110001111000100001101100000001100111100011101010011100011000010001112212221112122122111221222121121112122221211122121121211122221121211122111111111111", "positions_angstrom": [[0.776, 3.932, 11.776], [3.743, 7.962, 6.097], [9.551, 7.797, 12.605], [6.683, 7.696, 7.992], [9.292, 6.364, 11.829], [1.257, 7.871, 9.409], [6.315, 9.659, 11.897], [2.716, 5.631, 9.168], [7.82, 4.75, 7.15], [2.595, 2.684, 7.427], [5.491, 1.182, 6.264], [2.573, 0.738, 12.494], [4.802, 5.43, 12.278], [7.79, 5.835, 12.051], [6.178, 9.946, 10.29], [7.615, 5.301, 8.669], [2.109, 6.927, 8.407], [10.08, 1.79, 8.263], [6.129, 6.53, 10.436], [6.416, 6.373, 8.877], [4.412, 10.348, 8.226], [3.906, 3.559, 7.746], [4.159, 0.345, 6.689], [6.264, 6.448, 13.889], [5.88, 8.174, 12.218], [9.396, 4.462, 6.987], [4.322, 2.757, 12.516], [4.221, 1.144, 10.465], [6.806, 7.455, 6.38], [1.114, 6.364, 7.275], [6.284, 1.548, 8.76], [2.072, 2.208, 8.863], [2.573, 7.153, 5.245], [4.028, 4.717, 8.867], [5.128, 5.672, 8.214], [0.265, 3.51, 10.266], [10.126, 8.02, 9.502], [6.64, 1.864, 7.195], [7.368, 5.939, 6.125], [2.337, 4.386, 11.862], [0.988, 1.008, 12.179], [10.335, 5.163, 12.258], [9.396, 9.341, 12.059], [9.496, 8.738, 6.452], [3.752, 9.564, 5.797], [1.523, 3.654, 6.753], [4.091, 1.198, 12.078], [0.602, 2.115, 9.473], [4.422, 3.958, 10.225], [0.493, 5.216, 5.057], [8.875, 5.865, 15.276], [6.892, 3.44, 6.918], [0.615, 2.543, 12.652], [9.544, 8.254, 8.014], [1.056, 6.641, 5.683], [9.572, 6.683, 10.242], [9.688, 9.255, 10.456], [0.7, 0.962, 10.585], [3.296, 7.754, 7.662], [2.926, 1.389, 6.536], [8.011, 1.134, 6.797], [10.5, 10.341, 12.756], [3.959, 4.177, 11.77], [10.473, 7.84, 5.5], [5.292, 7.533, 5.765], [9.605, 1.288, 6.769], [10.063, 10.273, 6.387], [5.269, 0.467, 9.442], [0.107, 3.94, 6.049], [7.954, 8.522, 5.91], [10.096, 2.412, 5.661], [6.168, 6.511, 12.241], [4.98, 1.263, 20.068], [2.285, -0.45, 18.164], [1.208, 3.016, 22.047], [7.928, -0.485, 23.429], [8.885, -0.458, 19.695], [3.926, 6.521, 21.854], [2.681, -0.483, 23.438], [5.342, 1.267, 22.328], [4.89, 3.323, 18.14], [7.025, 6.388, 15.72], [1.098, 1.272, 18.628], [9.179, 3.019, 21.843], [2.282, 3.015, 18.136], [9.178, -0.482, 21.847], [3.977, 1.27, 23.805], [5.073, 4.772, 20.199], [3.927, -0.479, 21.851], [0.095, 4.767, 22.329], [-0.139, 8.269, 20.16], [7.717, 3.382, 17.987], [7.865, 1.28, 19.687], [9.176, 6.518, 21.844], [1.207, 6.519, 22.048], [5.094, 8.276, 20.195], [9.225, 1.27, 23.803], [6.785, 8.268, 23.852], [6.785, 4.763, 23.858], [6.376, 8.208, 18.492], [5.342, 8.267, 22.331], [-0.163, 1.264, 20.181], [6.089, 4.814, 16.309], [1.534, 1.268, 23.864], [8.908, 6.506, 19.719], [1.154, 8.305, 18.636], [2.296, 6.509, 18.088], [1.536, 8.268, 23.863], [5.048, 6.529, 18.236], [2.68, 6.517, 23.44], [6.457, -0.483, 22.037], [3.927, 3.025, 21.853], [1.207, -0.483, 22.05], [7.723, -0.81, 18.053], [0.094, 1.267, 22.332], [4.906, -0.854, 18.088], [8.859, 3.012, 19.667], [6.417, 8.206, 16.258], [9.226, 8.264, 23.803], [7.931, 6.514, 23.43], [6.329, 4.803, 18.498], [6.784, 1.265, 23.852], [3.77, -0.435, 19.718], [3.722, 6.52, 19.737], [0.093, 8.266, 22.332], [1.123, 4.755, 18.65], [6.457, 3.017, 22.038], [7.783, 4.823, 20.009], [7.887, 9.914, 12.302], [2.551, 4.773, 20.002], [6.454, 6.515, 22.045], [2.68, 3.017, 23.439], [9.226, 4.765, 23.8], [7.93, 3.015, 23.428], [7.591, 6.494, 17.982], [2.498, 1.276, 20.018], [3.977, 4.768, 23.815], [7.803, 8.19, 20.009], [1.534, 4.768, 23.859], [3.731, 2.968, 19.75], [-0.176, 3.022, 18.184], [-0.159, 4.788, 20.17], [3.979, 8.27, 23.809], [5.34, 4.765, 22.336], [-0.185, -0.451, 18.17], [3.168, 6.348, 14.792], [-0.173, 6.513, 18.188], [2.575, 8.264, 19.989], [5.291, 0.238, 12.636], [6.306, 1.297, 17.615], [4.039, 3.592, 16.085], [8.547, -0.565, 15.998], [-0.013, 7.206, 15.801], [7.415, 3.484, 10.983], [8.724, 3.296, 15.879], [4.255, 9.206, 15.972]]}, "run_times": ["melt and quench of 2 cells with the learned potential PET-MAD, 64 runs (156 atoms): 1,839 to 5,260 s each on 4 vCPUs (AMD EPYC, Intel Xeon).", "r²SCAN relaxation, 122 runs (156 atoms): 89 to 1,435 s each on 16 vCPUs (AMD EPYC, Intel Xeon).", "HSE06 single point, 4 runs (156 atoms): 441 to 870 s each on 16 vCPUs (AMD EPYC, Intel Xeon)."]}